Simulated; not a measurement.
{"material": "amorphous SiO₂/largely crystalline HfO₂ with an oxide layer of 75% Th and 25% Sr", "family": "dipole layers between amorphous silica and largely crystalline hafnia", "design": {"dopant": "Sr", "codopant": "Th", "share": 75}, "added_cations_1e14_per_cm2": {"Sr": 1.81, "Th": 5.44}, "method": "Learned potentials made this structure. NEP89 quenched the two films, and PET-MAD relaxed them, and then, with every mass set to 25 u, melted the middle of the stack at 5000 K, held it at 3200 K for 4.5 ps, cooled it to 1400 K in 9 ps and then to 100 K, and relaxed it. r²SCAN at 500 eV (PAW, Γ point, dipole correction) then relaxed it for up to 12 steps, towards 0.12 eV/Å. Atoms tagged 0 stayed where the potentials put them, and those tagged 2 moved as one body. The undoped stacks' and crystalline oxides' values were calculated beforehand in the DFT code, with the same PAW files. A threshold shift is the vacuum step of a blank, which is the same stack with a layer of HfO₂, less this stack's.", "check_against_measurements": "This method missed its check: for six elements, differences between mean shifts were 0.32 V off, where 0.25 was allowed and predicting no change gives 0.44. That supports a large change's direction, and not its size. The other quantities are unchecked. Measured with Sr alone, in other stacks: the most negative of five caps of unknown dose (Kirsch et al., Applied Physics Letters, 2008), whose shifts were 0.25 to 0.6 V in size (Sivasubramani et al., VLSI Symposium 2007). No measured shift was compared for Th.", "limits": "There is no silicon channel, gate metal or fixed charge, and the layer was put at the interface by hand. The potentials have no explicit long-range electrostatics. PET-MAD's energies favour large dipoles more than r²SCAN's do, so it probably exaggerates differences between layers. The slab's free faces can set its gap. The melt's height is fixed by an assumed volume for each oxide, which the added thickness mostly repeats.", "note": "This is one small glass. Its step scatters from glass to glass by 0.6 to 1.2 V, depending on the layer, so only the mean of many is a prediction. A state's shares are as the DFT code divides it among the atoms, and another division would give other shares.", "zero_of_the_shifts": "The blank only adds HfO₂ to HfO₂, which should shift nothing, yet its vacuum step lies 0.26 ± 0.05 V from that of the stack with no layer, for an unknown cause. So the zero of these shifts is unsure by about that much, and those from the blank were mostly more negative than the measured ones.", "threshold_shift_of_all_cells_V": {"mean": -0.555, "standard_error": 0.072, "cells": 128, "mean_from_the_stack_with_no_layer": -0.291}, "r2SCAN": {"vacuum_step_hafnia_less_silica_eV": 0.433, "slab_gap_eV": 3.666, "highest_filled_state_shares": {"O": 0.95, "Si": 0.0, "Hf": 0.05, "Sr": 0.0, "Th": 0.0}, "lowest_empty_state_shares": {"O": 0.67, "Si": 0.19, "Hf": 0.01, "Sr": 0.01, "Th": 0.11}, "threshold_shift_V": -1.709, "largest_force_left_eV_per_angstrom": 0.09, "dopants": {"Sr": {"effective_coordination_number": 6.5, "oxygen_bond_angstrom": 2.59, "share_of_its_oxygens_on_Si": 0.85, "share_of_its_oxygens_on_Hf": 0.08}, "Th": {"effective_coordination_number": 5.27, "oxygen_bond_angstrom": 2.316, "share_of_its_oxygens_on_Si": 0.38, "share_of_its_oxygens_on_Hf": 0.66}}, "Si_O_Si_bridges": 41, "oxygens_on_one_Si": 14, "O_O_bonds": 0}, "structure_from_the_learned_potentials": {"cell_angstrom": [10.5, 10.5, 29.0], "elements": "O O O O O O Si O Si Si Si O O O O O Si Si Si O O O O O O Si Si Si O O O Si O O O O Si O O O O Si O O O O Si Si O O Si Si O O Si O O O O O Si Si Si Si O O O Si O O O Si O O Hf O O Hf Hf Hf O O O Hf O O O O Hf O O O Hf O O Hf O O O O Hf O Hf O O Hf O O O O O O Hf Hf Hf O Hf Hf O O O Hf Hf O Hf O O O Hf O Hf O O O O O O O O Hf Hf O O Hf Sr O O Th O Sr O O O Th O Th O O O Th O O O O Th Th", "tags": "0100011001001011101011011001110111101000011011110111000011000001101010102222111211211221221221212221112212222111221111111222111212112121212222111111111111111111111111", "positions_angstrom": [[2.609, 7.785, 8.059], [6.439, 6.637, 11.897], [5.663, 5.964, 8.276], [4.306, 8.141, 6.11], [8.296, 1.01, 5.947], [0.61, 5.373, 15.325], [8.355, 9.955, 10.911], [8.242, 5.737, 7.271], [5.286, 4.387, 8.209], [8.868, 1.799, 12.946], [10.488, 8.053, 6.224], [6.395, 3.799, 7.2], [3.833, 3.842, 12.095], [2.153, 3.563, 5.49], [5.015, 4.083, 9.813], [1.447, 9.914, 8.93], [3.627, 4.544, 10.656], [8.825, 5.439, 5.784], [1.309, 8.3, 8.821], [3.838, 4.085, 7.547], [4.96, 0.601, 10.311], [0.118, 3.898, 18.029], [0.274, 1.742, 5.78], [10.343, 4.262, 10.047], [5.812, 4.906, 14.625], [6.728, 1.001, 6.277], [0.624, 3.317, 6.025], [4.67, 5.023, 15.78], [7.749, 6.991, 9.524], [3.776, 8.804, 11.082], [6.477, 1.127, 7.905], [5.87, 0.124, 9.063], [0.258, 4.688, 12.754], [7.229, 10.005, 9.771], [6.898, 4.96, 20.31], [6.797, 8.0, 7.294], [0.966, 3.491, 9.171], [1.538, 8.068, 5.706], [9.853, 0.628, 7.975], [2.889, 5.972, 6.035], [6.051, 10.086, 5.853], [2.718, 7.571, 11.298], [0.912, 1.917, 9.598], [4.785, 4.361, 5.13], [3.192, 0.683, 12.302], [2.365, 4.04, 9.77], [4.356, 10.265, 11.632], [0.29, 0.478, 9.25], [9.567, 6.902, 5.486], [9.881, 10.306, 10.424], [7.785, 6.953, 11.136], [10.069, 5.446, 14.116], [9.976, 4.324, 5.455], [4.895, 9.647, 8.175], [7.15, 6.618, 8.088], [6.222, 2.207, 5.293], [3.465, 6.158, 10.905], [1.365, 7.724, 10.34], [7.487, 4.775, 5.021], [0.604, 3.731, 7.579], [3.409, 4.463, 6.013], [5.507, 8.925, 6.856], [6.265, 3.812, 5.58], [9.735, 4.401, 11.523], [2.192, 7.682, 12.813], [0.049, 7.833, 7.876], [8.206, 0.491, 12.146], [2.859, 7.511, 6.475], [8.713, 5.648, 11.493], [9.984, 9.557, 5.875], [8.492, 8.428, 11.539], [9.77, 0.587, 6.368], [8.822, 3.536, 21.965], [1.83, 8.787, 21.971], [7.073, 10.2, 22.45], [3.573, 1.141, 23.979], [6.815, 2.205, 20.465], [7.012, 7.742, 17.214], [1.81, 3.754, 19.684], [5.324, 2.288, 23.553], [10.395, 1.559, 13.436], [3.259, 4.327, 15.322], [3.578, 8.832, 23.93], [1.814, 10.5, 19.231], [3.615, 7.197, 20.114], [1.826, 6.065, 22.162], [7.076, 6.391, 23.974], [3.626, 10.026, 20.225], [7.074, 4.95, 22.448], [1.825, 3.537, 21.967], [4.375, 6.595, 16.056], [5.328, 3.534, 21.966], [3.574, 10.2, 22.453], [7.275, 7.457, 19.394], [8.824, 8.784, 21.968], [0.136, 0.75, 15.545], [0.076, 6.391, 23.976], [5.323, 0.813, 22.164], [7.075, 1.142, 23.974], [8.376, 9.032, 17.652], [1.611, 4.323, 16.652], [1.897, 8.57, 18.461], [8.824, 2.288, 23.55], [3.576, 3.582, 23.924], [5.231, 8.608, 17.894], [1.827, 7.536, 23.554], [1.825, 0.814, 22.163], [0.074, 1.142, 23.977], [3.576, 6.389, 23.975], [4.437, 1.832, 14.879], [0.41, 5.092, 20.342], [3.617, 4.382, 20.315], [0.075, 10.201, 22.452], [3.575, 4.95, 22.448], [8.816, 9.039, 19.633], [6.802, 9.902, 20.168], [5.498, 3.594, 19.956], [1.648, 6.994, 19.714], [4.472, 9.508, 15.111], [1.029, 1.918, 19.637], [7.797, 5.822, 17.16], [5.326, 7.537, 23.55], [1.825, 2.287, 23.552], [0.074, 8.833, 23.928], [5.033, 8.516, 19.917], [6.293, 1.265, 16.775], [8.766, 0.629, 19.149], [8.825, 0.812, 22.162], [4.18, 1.98, 16.971], [5.323, 8.785, 21.965], [6.82, 1.062, 18.951], [8.005, 3.143, 18.302], [5.326, 6.062, 22.16], [0.196, 9.877, 20.282], [7.072, 8.833, 23.924], [6.848, 8.386, 15.309], [7.075, 3.584, 23.926], [10.054, 7.378, 19.496], [0.072, 3.584, 23.923], [0.074, 4.952, 22.449], [8.825, 7.537, 23.553], [8.826, 6.064, 22.162], [0.52, 0.46, 17.523], [9.861, 1.999, 18.273], [6.525, 4.205, 12.483], [9.845, 7.012, 13.784], [9.27, 10.007, 14.617], [2.766, 2.44, 13.63], [1.489, 2.39, 15.508], [5.112, 7.477, 13.685], [5.272, 4.044, 16.977], [8.832, 3.061, 11.844], [9.25, 2.013, 16.311], [6.492, 0.007, 14.753], [1.41, 9.665, 14.978], [8.75, 5.478, 19.231], [5.564, 9.932, 12.664], [3.199, 0.299, 17.48], [8.698, 4.67, 14.422], [7.54, 3.64, 16.092], [7.638, 2.126, 13.98], [4.946, 2.005, 18.829], [2.752, 3.143, 17.892], [1.963, 5.684, 18.243], [0.17, 8.883, 13.304], [3.196, 8.688, 16.534]]}, "structure_after_r2SCAN": {"cell_angstrom": [10.5, 10.5, 29.0], "elements": "O O O O O O Si O Si Si Si O O O O O Si Si Si O O O O O O Si Si Si O O O Si O O O O Si O O O O Si O O O O Si Si O O Si Si O O Si O O O O O Si Si Si Si O O O Si O O O Si O O Hf O O Hf Hf Hf O O O Hf O O O O Hf O O O Hf O O Hf O O O O Hf O Hf O O Hf O O O O O O Hf Hf Hf O Hf Hf O O O Hf Hf O Hf O O O Hf O Hf O O O O O O O O Hf Hf O O Hf Sr O O Th O Sr O O O Th O Th O O O Th O O O O Th Th", "tags": "0100011001001011101011011001110111101000011011110111000011000001101010102222111211211221221221212221112212222111221111111222111212112121212222111111111111111111111111", "positions_angstrom": [[2.609, 7.785, 8.059], [6.35, 6.584, 11.814], [5.663, 5.964, 8.276], [4.306, 8.141, 6.11], [8.296, 1.01, 5.947], [0.222, 5.175, 15.296], [8.308, 9.863, 10.836], [8.242, 5.737, 7.271], [5.286, 4.387, 8.209], [8.716, 1.711, 12.812], [10.488, 8.053, 6.224], [6.395, 3.799, 7.2], [3.767, 3.824, 12.038], [2.153, 3.563, 5.49], [5.005, 4.056, 9.794], [1.444, 9.902, 8.926], [3.598, 4.519, 10.607], [8.825, 5.439, 5.784], [1.304, 8.29, 8.821], [3.838, 4.085, 7.547], [4.961, 0.6, 10.29], [-0.106, 3.697, 17.895], [0.274, 1.742, 5.78], [10.287, 4.219, 9.993], [5.578, 4.749, 14.504], [6.728, 1.001, 6.277], [0.624, 3.317, 6.025], [4.45, 4.892, 15.668], [7.762, 6.989, 9.499], [3.693, 8.787, 10.938], [6.477, 1.127, 7.905], [5.868, 0.112, 9.055], [0.116, 4.536, 12.699], [7.217, 9.907, 9.668], [6.589, 4.765, 20.118], [6.797, 8.0, 7.294], [0.936, 3.458, 9.166], [1.538, 8.068, 5.706], [9.853, 0.628, 7.975], [2.889, 5.972, 6.035], [6.051, 10.086, 5.853], [2.696, 7.528, 11.232], [0.884, 1.888, 9.615], [4.785, 4.361, 5.13], [3.067, 0.627, 12.157], [2.338, 4.012, 9.722], [4.266, 10.227, 11.553], [0.272, 0.447, 9.261], [9.567, 6.902, 5.486], [9.858, 10.214, 10.396], [7.719, 6.888, 11.109], [9.819, 5.319, 13.996], [9.976, 4.324, 5.455], [4.895, 9.647, 8.175], [7.15, 6.618, 8.088], [6.222, 2.207, 5.293], [3.448, 6.137, 10.795], [1.307, 7.681, 10.32], [7.487, 4.775, 5.021], [0.604, 3.731, 7.579], [3.409, 4.463, 6.013], [5.507, 8.925, 6.856], [6.265, 3.812, 5.58], [9.614, 4.297, 11.444], [2.218, 7.592, 12.758], [0.049, 7.833, 7.876], [8.06, 0.432, 11.994], [2.859, 7.511, 6.475], [8.607, 5.55, 11.397], [9.984, 9.557, 5.875], [8.438, 8.358, 11.496], [9.77, 0.587, 6.368], [8.526, 3.315, 21.767], [1.534, 8.566, 21.774], [6.777, 9.98, 22.252], [3.277, 0.92, 23.781], [6.55, 2.02, 20.259], [6.712, 7.527, 17.03], [1.518, 3.551, 19.528], [5.028, 2.067, 23.355], [10.245, 1.468, 13.281], [2.988, 4.32, 15.182], [3.282, 8.611, 23.732], [1.53, 10.304, 19.076], [3.333, 7.004, 19.903], [1.53, 5.844, 21.964], [6.78, 6.171, 23.776], [3.345, 9.818, 20.038], [6.778, 4.73, 22.25], [1.529, 3.316, 21.769], [4.3, 6.478, 15.991], [5.032, 3.313, 21.768], [3.278, 9.979, 22.255], [6.985, 7.249, 19.186], [8.528, 8.564, 21.77], [-0.038, 0.637, 15.402], [-0.22, 6.171, 23.778], [5.027, 0.593, 21.966], [6.779, 0.921, 23.776], [8.07, 8.827, 17.449], [1.364, 4.185, 16.549], [1.603, 8.399, 18.267], [8.528, 2.068, 23.352], [3.28, 3.362, 23.726], [4.986, 8.513, 17.732], [1.531, 7.315, 23.356], [1.529, 0.594, 21.966], [-0.222, 0.922, 23.779], [3.281, 6.169, 23.777], [4.223, 1.776, 14.742], [0.121, 4.914, 20.153], [3.326, 4.188, 20.13], [-0.221, 9.981, 22.254], [3.279, 4.73, 22.25], [8.535, 8.848, 19.425], [6.525, 9.69, 20.012], [5.201, 3.396, 19.762], [1.359, 6.832, 19.541], [4.312, 9.398, 15.002], [0.742, 1.717, 19.466], [7.556, 5.632, 16.97], [5.03, 7.316, 23.352], [1.529, 2.067, 23.354], [-0.222, 8.612, 23.73], [4.762, 8.3, 19.738], [6.05, 1.092, 16.626], [8.459, 0.422, 18.909], [8.529, 0.591, 21.964], [3.9, 1.793, 16.821], [5.027, 8.565, 21.767], [6.508, 0.827, 18.8], [7.788, 3.018, 18.118], [5.03, 5.842, 21.962], [-0.104, 9.677, 20.081], [6.776, 8.613, 23.726], [6.672, 8.196, 15.125], [6.779, 3.364, 23.728], [9.766, 7.193, 19.271], [-0.224, 3.363, 23.725], [-0.221, 4.731, 22.251], [8.53, 7.316, 23.355], [8.53, 5.843, 21.964], [0.248, 0.288, 17.355], [9.582, 1.815, 18.114], [6.43, 4.127, 12.4], [9.744, 6.882, 13.609], [9.144, 9.88, 14.424], [2.592, 2.403, 13.505], [1.344, 2.237, 15.373], [4.961, 7.343, 13.598], [5.014, 3.875, 16.847], [8.702, 2.957, 11.688], [9.043, 1.885, 16.121], [6.35, -0.156, 14.684], [1.268, 9.573, 14.843], [8.471, 5.298, 19.085], [5.447, 9.846, 12.584], [2.907, 0.13, 17.327], [8.402, 4.586, 14.163], [7.306, 3.499, 15.941], [7.473, 2.014, 13.83], [4.652, 1.786, 18.672], [2.505, 2.968, 17.74], [1.703, 5.532, 18.068], [0.096, 8.771, 13.174], [2.981, 8.562, 16.385]]}, "run_times": ["melt and quench of 2 cells with the learned potential PET-MAD, 64 runs (166 atoms): 2,112 to 5,669 s each on 4 vCPUs (AMD EPYC, Intel Xeon).", "r²SCAN relaxation, 128 runs (166 atoms): 172 to 1,540 s each on 16 vCPUs (AMD EPYC, Intel Xeon).", "HSE06 single point, 4 runs (166 atoms): 456 to 964 s each on 16 vCPUs (AMD EPYC, Intel Xeon)."]}